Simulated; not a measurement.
{"formula": "Y4ScAl2", "space_group": "R-3m", "property": "electric field gradients and quadrupole couplings", "method": {"name": "r²SCAN", "program": "dft", "known_error": "In our tests on 74 crystals, none a known magnet or with a U, 83 quadrupole couplings lay typically 10% from the measured ones, but small ones can be far off, and in four salts with nearly degenerate d orbitals Fe's Mössbauer splittings were mostly 1.6 to 3 times too large."}, "notes": ["The gradients are for atoms at rest. Vzz is the tensor's principal value of largest size. A coupling is the size of eQVzz/h, for the isotope's tabulated quadrupole moment Q (Stone, IAEA, INDC(NDS)-0833, 2021). A site's number counts its element's sites in the structure's order.", "The gradients are those of the magnetic state, whose order, uneven filling of the orbitals or slight distortion can give a site a gradient or an asymmetry that the structure's symmetry forbids. Where it makes a site's atoms differ, the largest is given. An NQR line leaves out the hyperfine field of that order, which would split it."], "caution": "Some of these results are doubtful; see the notes after them.", "structure": {"cell": {"a": 5.182, "c": 24.214}, "sites": [["Y", "6c", 0, 0, 0.1344], ["Y", "6c", 0, 0, 0.396], ["Sc", "3a", 0, 0, 0], ["Al", "6c", 0, 0, 0.2649]], "relaxed_in": "r²SCAN", "starting_structure": "a calculated one from the Alexandria database"}, "values": {"sites": {"Y1": {"Vzz_1e21_V_per_m2": -5.99, "asymmetry": 0.0}, "Y2": {"Vzz_1e21_V_per_m2": 1.0, "asymmetry": 0.0}, "Sc": {"Vzz_1e21_V_per_m2": -0.27, "asymmetry": 0.0, "isotope": "45Sc", "quadrupole_coupling_size_MHz": 1.46, "highest_NQR_line_MHz": 0.312}, "Al": {"Vzz_1e21_V_per_m2": 0.06, "asymmetry": 0.0, "Vzz_axis": "along c (towards a neighbouring Y)", "isotope": "27Al", "quadrupole_coupling_size_MHz": 0.196, "highest_NQR_line_MHz": 0.059}}}, "ground_state": {"method": "r²SCAN", "program": "dft", "energy_above_hull_meV_per_atom": 85, "magnetic_order": "ferromagnetic"}, "notes_on_the_results": {"notes": ["By Löwdin's projections, Al's p orbital along the axis of Vzz holds 0.92 electrons, and the two across it 0.91 each on average. These counts move charge from anions to cations, so they compare only between sites with like neighbours, and to about 0.03 electron. In our tests an imbalance of under 0.2 electron followed the gradient poorly.", "At Y1, Y2 and Sc, a coarser mesh of k-points may change the gradient by up to a quarter, or by 0.04 × 10²¹ V/m² where it is small.", "The remaining notes are on the crystal's structure and ground state.", "DFT often gives a metal weak moments that the real one lacks, so this one's may not be real."]}, "run_times": {"this_property": ["r²SCAN single point with electric field gradients, 2 runs (7 atoms, spin-polarised): 19 s (1,323 k-points) and 21 s (2,048 k-points) on 16 vCPUs (AMD EPYC).", "r²SCAN single point (7 atoms, 512 k-points, spin-polarised): 1.9 min on 4 vCPUs (Intel Xeon).", "Together these used 18 vCPU-minutes."]}}